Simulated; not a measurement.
{"formula": "K4PbF6", "space_group": "R-3c", "property": "relaxed structure and formation energy", "method": {"name": "r²SCAN", "program": "dft", "known_error": "On oxides and halides in our tests, it missed measured formation enthalpies by 0.07 eV per atom and volumes by 1% on average. Its competing phases and elements may have used one too. Put on one zero, their energies agreed within 0.13 meV per atom in nine of ten, but about one magnetic run in fifty ended in another state."}, "notes": ["A learned potential took the relaxation's first steps, and DFT finished it. No distortion of lower symmetry was looked for, except any that an order of spins or orbitals brings, so the crystal may be unstable against one.", "The values with spin–orbit coupling rest on a further run, with no atom moved. All the others leave it out. In our tests on four compounds of Pb, formation energies lay 0.12 eV per atom below measured enthalpies on average without the coupling, and 0.03 below with it.", "The hull is built from a list of measured and predicted phases of these elements, in the same method. Most of those were relaxed by a learned potential and then loosely by DFT, which in a few left the potential's cell as it was.", "Without spin–orbit coupling, which lowers free atoms of Tl, Pb, Bi and Po, the cohesive energy is too high.", "A label such as K1 counts that element's sites, in the structure's order.", "The formation energy is relative to bcc K, fcc Pb and F₂ molecules.", "Our list of phases has no other structure of this formula, so none was compared.", "Without spin–orbit coupling, the gap in r²SCAN of a halide of Tl or Pb is typically about 10% too narrow.", "With spin–orbit coupling a gap in r²SCAN is usually too narrow, so it needn't be nearer the real one than the gap without."], "values": {"formation_energy_eV_per_atom": -2.774, "energy_above_hull_meV_per_atom": 57, "cohesive_energy_eV_per_atom": 3.82, "band_gap_eV": 5.3, "gap_is_direct": false, "least_direct_gap_eV": 5.36, "density_g_per_cm3": 3.74, "volume_Å3_per_atom": 19.3, "magnetic_order": "none", "formation_energy_with_spin_orbit_eV_per_atom": -2.743, "band_gap_with_spin_orbit_eV": 4.69, "least_direct_gap_with_spin_orbit_eV": 4.69, "dimensions_of_bonding": 3, "is_polar": false, "nearest_neighbours_Å": {"Pb–F": 2.41, "K–F": 2.64}, "neighbours": {"K1": "6 F at 2.66 Å [distorted KF₆ trigonal prism]", "K2": "8 F at 2.64 to 3.13 Å", "Pb": "6 F at 2.41 Å [PbF₆ octahedron]", "F": "1 Pb at 2.41 Å and 5 K at 2.64 to 3.13 Å"}, "shortest_distances_of_other_pairs_Å": {"K–Pb": 3.28, "K–K": 3.79}, "lowest_mixture_of_other_formulas": [{"formula": "KF", "space_group": "Fm-3m", "share_of_atoms": 0.545, "formation_energy_eV_per_atom": -2.929, "structure_is_from": "the Materials Project"}, {"formula": "KPbF3", "space_group": "R-3", "share_of_atoms": 0.455, "formation_energy_eV_per_atom": -2.714, "structure_is_from": "our own calculations"}], "energy_above_that_mixture_meV_per_atom": 57}, "structure": {"cell": {"a": 10.589, "c": 13.118}, "sites": [["K", "6a", 0, 0, 0.25], ["K", "18e", 0.3578, 0, 0.25], ["Pb", "6b", 0, 0, 0], ["F", "36f", 0.0301, 0.1955, 0.3897]], "relaxed_in": "r²SCAN", "before_relaxation": {"source": "a calculated one from the Materials Cloud three-dimensional crystals database, as copied in the data set Massive Atomic Diversity", "space_group": "R-3c", "cell": {"a": 10.646, "c": 13.059}, "sites": [["K", "6a", 0, 0, 0.25], ["K", "18e", 0.3528, 0, 0.25], ["Pb", "6b", 0, 0, 0], ["F", "36f", 0.0333, 0.1955, 0.3897]]}}, "notes_on_the_results": {"notes": ["The relaxed crystal is itself among the listed phases, one from Alexandria.", "No moments survive from a start with parallel spins.", "The band gap is indirect, from the zone-boundary point k = (0, 0, 1.5) to the zone-boundary point k = (0, 0.5, 1). The least direct gap lies at the zone-boundary point k = (0, 0.5, 1). Here k is in the reciprocal axes of the conventional cell."]}, "run_times": {"relaxation_and_ground_state": ["The learned potential PET-MAD, first guess at the structure, which DFT may not use (22 atoms): 16 s on 4 vCPUs (AMD EPYC).", "r²SCAN single point, 3 runs (22 atoms): from 9 s (3×3×3 k-mesh) to 17 s (108 k-points) on 4 vCPUs (AMD EPYC), summing to 40 s.", "r²SCAN relaxation (22 atoms, 3×3×3 k-mesh, 4 steps): 7 s on 16 vCPUs (AMD EPYC).", "r²SCAN single point with band energies (22 atoms, 3×3×3 k-mesh, bands at 24 k-points): 8 s on 16 vCPUs (AMD EPYC).", "r²SCAN single point with band energies (22 atoms, 3×3×3 k-mesh, bands at 9 k-points): 10 s on 4 vCPUs (AMD EPYC).", "r²SCAN+SOC single point with band energies, 2 runs (22 atoms, 3×3×3 k-mesh): 14 s (bands at 8 k-points) and 17 s (with a search for the band edges over many further k-points) on 16 vCPUs (AMD EPYC).", "Together these used 17 vCPU-minutes."]}}